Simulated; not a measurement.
{"formula": "SrP3", "space_group": "C2/m", "property": "phonon spectrum", "method": {"name": "harmonic phonons by finite displacements in r²SCAN", "program": "The DFT code for the forces and phonopy 4.13 for the interpolation, with our own scripts for the force constants and sums", "known_error": "In our tests on crystals that r²SCAN makes metals without moments, the entropy at 298 K was typically 2% from the measured one and at worst 13% too low (13 crystals), the highest optical frequency at Γ, without any longitudinal shift, typically 4% and at worst 14% (14), and the zone's boundary wasn't tested."}, "notes": ["The force constants are from frozen waves at 6 distinct wavevectors, on a superlattice that is at least 11 Å across.", "The electrons are smeared by 0.15 eV, which weakens any anomaly that comes from the Fermi surface.", "The sums over the modes are given whether or not the crystal survives to each temperature, and leave out anharmonicity, thermal expansion and the electrons' part.", "The k-points can move a metal's low modes far: in our tests a denser mesh raised one by half in one metal, and made a large imaginary one real in another.", "An instability that the Fermi surface causes between the calculated wavevectors could be missed, as could a weak one to a uniform strain.", "The Debye temperature is that of a Debye spectrum with the same mean frequency, and can lie far from the usual one, which rests on the sound waves.", "The dispersion's lines are in the reciprocal axes of the conventional cell, and run from Γ up to the wave that doubles the primitive cell. A point with * is interpolated, which is least sure for the lowest branches, and can make a real mode imaginary.", "Wavevectors q are in the reciprocal axes of the conventional cell.", "The remaining notes are on the crystal's structure and ground state.", "The measured crystal that matches it was made under high pressure, and may be only metastable at normal pressure."], "caution": "Some of these results are doubtful; see the notes after them.", "values": {"has_imaginary_modes": false, "highest_frequency_cm-1": 447, "optical_frequencies_at_gamma_cm-1": [67, 81, 103, 119, 124, 148, 163, 194, 207, 214, 234, 253, 253, 304, 348, 394, 422, 429, 429, 442, 442], "frequencies_at_zone_boundary_cm-1": {"q = (0, 0, 1/2)": [38, 72, 80, 80, 91, 97, 127, 129, 134, 150, 200, 203, 216, 237, 254, 259, 300, 347, 397, 415, 422, 431, 438, 447], "q = (1/2, 1/2, 0)": [59, 63, 79, 86, 111, 112, 133, 136, 143, 164, 203, 211, 218, 234, 239, 261, 280, 349, 383, 416, 429, 432, 442, 444], "q = (1/2, 1/2, 1/2)": [73, 78, 84, 87, 103, 114, 117, 138, 148, 171, 200, 209, 219, 231, 242, 259, 281, 348, 386, 410, 430, 431, 437, 445], "q = (1, 0, 0)": [73, 86, 91, 111, 120, 120, 123, 142, 153, 155, 177, 198, 223, 228, 235, 266, 269, 367, 394, 413, 422, 424, 437, 439], "q = (1, 0, 1/2)": [78, 85, 88, 92, 116, 119, 130, 132, 149, 175, 184, 208, 216, 224, 235, 267, 273, 368, 396, 406, 426, 430, 433, 436]}, "dispersion_cm-1": {"(ζ, 0, 0)": {"ζ = 0": [0, 0, 0, 67, 81, 103, 119, 124, 148, 163, 194, 207, 214, 234, 253, 253, 304, 348, 394, 423, 429, 429, 442, 442], "ζ = 1/4*": [35, 37, 55, 75, 86, 99, 116, 129, 147, 159, 196, 210, 212, 233, 249, 256, 300, 350, 394, 422, 427, 430, 441, 441], "ζ = 1/2*": [67, 67, 86, 91, 97, 105, 114, 131, 147, 154, 195, 207, 218, 229, 244, 260, 291, 356, 395, 421, 422, 429, 439, 440], "ζ = 3/4*": [77, 83, 87, 105, 112, 113, 126, 137, 149, 154, 185, 201, 224, 225, 238, 263, 278, 363, 395, 416, 421, 426, 437, 439], "ζ = 1": [73, 86, 91, 111, 120, 120, 123, 142, 153, 155, 177, 198, 223, 228, 235, 266, 269, 367, 394, 413, 422, 424, 437, 439]}, "(0, ζ, 0)": {"ζ = 0": [0, 0, 0, 67, 81, 103, 119, 124, 148, 163, 194, 207, 214, 234, 253, 253, 304, 348, 394, 423, 429, 429, 442, 442], "ζ = 1/4*": [13, 37, 60, 82, 83, 102, 117, 125, 151, 164, 200, 205, 218, 236, 249, 253, 297, 347, 387, 421, 425, 438, 440, 443], "ζ = 1/2*": [36, 72, 89, 89, 100, 115, 117, 129, 152, 168, 200, 204, 224, 236, 239, 258, 281, 349, 382, 416, 428, 433, 443, 443], "ζ = 3/4*": [61, 88, 89, 103, 115, 120, 121, 141, 143, 168, 187, 202, 223, 231, 234, 265, 269, 360, 388, 413, 427, 429, 437, 441], "ζ = 1": [73, 86, 91, 111, 120, 120, 123, 142, 153, 155, 177, 198, 223, 228, 235, 266, 269, 367, 394, 413, 422, 424, 437, 439]}, "(0, 0, ζ)": {"ζ = 0": [0, 0, 0, 67, 81, 103, 119, 124, 148, 163, 194, 207, 214, 234, 253, 253, 304, 348, 394, 423, 429, 429, 442, 442], "ζ = 1/8*": [17, 25, 40, 67, 81, 99, 120, 126, 146, 161, 195, 206, 215, 235, 253, 254, 303, 348, 394, 421, 428, 430, 441, 443], "ζ = 1/4*": [29, 49, 69, 76, 80, 95, 117, 131, 143, 156, 197, 205, 215, 236, 253, 256, 302, 348, 395, 418, 426, 431, 440, 445], "ζ = 3/8*": [36, 69, 72, 79, 91, 101, 114, 132, 139, 152, 199, 204, 216, 236, 254, 258, 301, 347, 397, 416, 423, 431, 439, 446], "ζ = 1/2": [38, 72, 80, 80, 91, 97, 127, 129, 134, 150, 200, 203, 216, 237, 254, 259, 300, 347, 397, 415, 422, 431, 438, 447]}}, "density_of_states": {"bin_width_cm-1": 25, "percent_of_modes": [0, 1, 5, 12, 10, 8, 5, 3, 10, 8, 5, 3, 0, 2, 2, 4, 6, 15]}, "mean_frequency_cm-1": 234, "mean_frequency_by_element_cm-1": {"Sr": 110, "P": 275}, "debye_temperature_of_the_mean_frequency_K": 449, "widest_gap_cm-1": 42, "branch_groups": [{"branches": 17, "range_cm-1": [0, 304], "kinetic_energy_percent": {"P": 65, "Sr": 35}}, {"branches": 1, "range_cm-1": [346, 368], "kinetic_energy_percent": {"P": 100}}, {"branches": 1, "range_cm-1": [382, 397], "kinetic_energy_percent": {"P": 100}}, {"branches": 5, "range_cm-1": [406, 447], "kinetic_energy_percent": {"P": 100}}], "zero_point_energy_meV_per_atom": 43.5, "vibrational_free_energy_meV_per_atom": {"50 K": 43, "100 K": 40, "200 K": 25, "298 K": 1, "600 K": -115, "1000 K": -327}, "vibrational_entropy_J_per_K_mol_atoms": {"50 K": 2.7, "100 K": 8.8, "200 K": 19.8, "298 K": 28.1, "600 K": 44.3, "1000 K": 56.8}, "isochoric_heat_capacity_J_per_K_mol_atoms": {"50 K": 5.6, "100 K": 12.2, "200 K": 19.3, "298 K": 22.0, "600 K": 24.1, "1000 K": 24.6}, "isochoric_specific_heat_at_298_K_J_per_g_K": 0.486, "mean_on_site_force_constant_N_per_m": {"Sr": 73, "P": 166}, "rms_displacement_along_one_axis_at_298_K_Å": {"Sr": 0.107, "P": 0.097}, "rms_displacement_along_one_axis_at_0_K_Å": {"Sr": 0.045, "P": 0.052}, "rms_displacement_by_axis_at_298_K_Å": {"Sr": {"a": 0.09, "b": 0.114, "c": 0.114}, "P": {"a": 0.098, "b": 0.091, "c": 0.104}}}, "structure": {"cell": {"a": 9.199, "b": 7.343, "c": 5.747, "beta": 113.31}, "sites": [["Sr", "4i", 0.1624, 0, 0.3546], ["P", "4i", 0.4874, 0, 0.1884], ["P", "8j", 0.1406, 0.2463, 0.8215]], "relaxed_in": "r²SCAN", "starting_structure": "a measured one from the Crystallography Open Database"}, "ground_state": {"method": "r²SCAN", "program": "dft", "energy_above_hull_meV_per_atom": 0, "magnetic_order": "none"}, "notes_on_the_results": {"notes": ["The zone's boundary is listed only where a wave doubles the cell. The softest mode there has 81% of its kinetic energy on Sr and 19% on P, and moves the atoms mostly along b. Sr moves furthest.", "It's calculated as a metal, without LO–TO splitting, so if the real crystal has a gap, the top of each band of modes may be too low.", "The remaining notes are on the crystal's structure and ground state.", "The ground state's bands, in r²SCAN, touch or overlap only slightly, and that functional can close a real gap."]}, "run_times": {"this_property": ["r²SCAN single point, 60 runs: from 12 s (8 atoms, 576 k-points) to 43 s (16 atoms, 288 k-points) on 16 vCPUs, summing to 24 min.", "phonopy, phonon spectrum and thermal properties from given force constants (8 atoms): 1 s on 4 vCPUs (AMD EPYC).", "phonopy, phonon density of states from given force constants (8 atoms): 2 s on 4 vCPUs (AMD EPYC).", "phonopy, phonon dispersion from given force constants (8 atoms): 2 s on 4 vCPUs (AMD EPYC).", "Together these used 6.4 vCPU-hours."]}}